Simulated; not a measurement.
{"material": "amorphous SiO₂/largely crystalline HfO₂ with an oxide layer of 75% Th and 25% Al", "family": "dipole layers between amorphous silica and largely crystalline hafnia", "design": {"dopant": "Th", "codopant": "Al", "share": 25}, "added_cations_1e14_per_cm2": {"Al": 1.81, "Th": 5.44}, "method": "Learned potentials made this structure. NEP89 quenched the two films, and PET-MAD relaxed them, and then, with every mass set to 25 u, melted the middle of the stack at 5000 K, held it at 3200 K for 4.5 ps, cooled it to 1400 K in 9 ps and then to 100 K, and relaxed it. r²SCAN at 500 eV (PAW, Γ point, dipole correction) then relaxed it for up to 12 steps, towards 0.12 eV/Å. Atoms tagged 0 stayed where the potentials put them, and those tagged 2 moved as one body. The undoped stacks' and crystalline oxides' values were calculated beforehand in the DFT code, with the same PAW files. A threshold shift is the vacuum step of a blank, which is the same stack with a layer of HfO₂, less this stack's.", "check_against_measurements": "This method missed its check: for six elements, differences between mean shifts were 0.32 V off, where 0.25 was allowed and predicting no change gives 0.44. That supports a large change's direction, and not its size. The other quantities are unchecked. Measured with Al alone, in other stacks: +40 mV for each 10¹⁴/cm² (Suarez-Segovia et al., IEEE Electron Device Letters), and +0.12 V for 0.56 nm of its oxide (Zheng et al., IEEE Transactions on Electron Devices, 2022). No measured shift was compared for Th.", "limits": "There is no silicon channel, gate metal or fixed charge, and the layer was put at the interface by hand. The potentials have no explicit long-range electrostatics. PET-MAD's energies favour large dipoles more than r²SCAN's do, so it probably exaggerates differences between layers. The slab's free faces can set its gap. The melt's height is fixed by an assumed volume for each oxide, which the added thickness mostly repeats.", "note": "This is one small glass. Its step scatters from glass to glass by 0.6 to 1.2 V, depending on the layer, so only the mean of many is a prediction. A state's shares are as the DFT code divides it among the atoms, and another division would give other shares.", "zero_of_the_shifts": "The blank only adds HfO₂ to HfO₂, which should shift nothing, yet its vacuum step lies 0.26 ± 0.05 V from that of the stack with no layer, for an unknown cause. So the zero of these shifts is unsure by about that much, and those from the blank were mostly more negative than the measured ones. This layer's mean shift is negative from the blank and positive from the stack with no layer, so the calculation doesn't show which way it moves a threshold.", "threshold_shift_of_all_cells_V": {"mean": -0.252, "standard_error": 0.064, "cells": 127, "mean_from_the_stack_with_no_layer": 0.019}, "r2SCAN": {"vacuum_step_hafnia_less_silica_eV": -1.524, "slab_gap_eV": 4.214, "highest_filled_state_shares": {"Si": 0.01, "O": 0.95, "Hf": 0.0, "Th": 0.02, "Al": 0.01}, "lowest_empty_state_shares": {"Si": 0.0, "O": 0.45, "Hf": 0.46, "Th": 0.08, "Al": 0.0}, "threshold_shift_V": -0.317, "largest_force_left_eV_per_angstrom": 0.093, "dopants": {"Al": {"effective_coordination_number": 3.95, "oxygen_bond_angstrom": 1.76, "share_of_its_oxygens_on_Si": 0.75, "share_of_its_oxygens_on_Hf": 0.0}, "Th": {"effective_coordination_number": 5.67, "oxygen_bond_angstrom": 2.343, "share_of_its_oxygens_on_Si": 0.27, "share_of_its_oxygens_on_Hf": 0.58}}, "Si_O_Si_bridges": 42, "oxygens_on_one_Si": 12, "O_O_bonds": 0}, "structure_from_the_learned_potentials": {"cell_angstrom": [10.5, 10.5, 30.0], "elements": "Si O O O O Si Si O O O Si O Si O O Si Si O Si Si O O O O O O O Si O O Si O O O O O O O Si O Si Si O O Si O Si O O O O Si O O O O Si O O O Si O O Si O O Si O O Si Si Si O O O O Hf O O Hf Hf O O O O O Hf O O O O O Hf O O O Hf O O O O O O Hf O O Hf Hf Hf O O O O O Hf O O Hf Hf Hf O O Hf O O Hf O O O O Hf Hf O O Hf O Hf O Hf Hf O Hf Hf O Th O Al Th Th Th O O O O Th Th O O O O O O O O O O Al", "tags": "11111010010010001101010101001101001111001001101010010010000111100101101111211121121112111212112221221111212212122111111222222121212211222212222211111111111111111111111", "positions_angstrom": [[9.33, 4.46, 11.996], [6.975, 9.553, 12.467], [2.955, 8.701, 10.23], [10.188, 4.401, 16.737], [9.043, 5.792, 11.116], [1.683, 9.349, 6.154], [9.131, 6.874, 9.877], [3.358, 4.165, 8.75], [4.925, 0.256, 5.911], [8.596, 8.214, 10.653], [9.61, 0.079, 6.338], [5.833, 0.377, 8.378], [4.914, 2.565, 11.162], [0.012, 7.313, 9.03], [5.95, 8.423, 5.582], [5.747, 9.278, 8.648], [7.807, 2.38, 10.172], [4.65, 3.687, 12.293], [7.364, 8.308, 6.426], [6.821, 0.624, 12.051], [2.105, 6.207, 7.997], [4.735, 6.117, 14.48], [8.967, 1.576, 6.16], [0.308, 4.95, 12.566], [4.511, 8.769, 7.703], [5.53, 8.643, 10.09], [7.072, 8.589, 8.009], [4.584, 9.181, 6.109], [8.768, 3.898, 13.477], [2.071, 10.017, 12.321], [1.116, 0.447, 8.459], [5.269, 1.085, 11.872], [8.209, 4.13, 6.85], [3.106, 8.949, 5.431], [1.011, 10.093, 14.694], [4.491, 7.865, 12.247], [7.719, 0.856, 10.738], [7.331, 1.691, 13.143], [8.014, 2.541, 7.082], [8.266, 6.064, 8.751], [2.022, 0.374, 13.711], [0.682, 6.831, 7.626], [0.907, 7.991, 6.547], [0.981, 7.674, 11.585], [8.482, 8.804, 12.168], [1.533, 2.036, 8.444], [8.182, 2.538, 14.219], [8.243, 2.182, 8.654], [1.479, 5.32, 10.374], [2.145, 10.183, 7.466], [6.48, 2.259, 6.674], [1.643, 9.162, 11.032], [10.131, 0.107, 7.896], [10.202, 5.732, 6.97], [7.193, 2.69, 15.476], [7.892, 6.78, 6.257], [8.597, 5.654, 7.201], [3.987, 2.076, 7.484], [8.492, 9.428, 6.018], [8.939, 3.238, 10.994], [1.359, 6.063, 11.83], [3.912, 6.355, 10.011], [6.304, 2.994, 10.36], [5.31, 1.259, 7.115], [0.48, 10.253, 5.46], [3.69, 2.151, 10.15], [3.064, 2.584, 8.682], [1.019, 10.235, 9.948], [8.555, 7.629, 13.287], [2.675, 5.5, 9.317], [4.233, 7.824, 10.669], [8.263, 7.881, 14.889], [0.395, 8.359, 17.383], [5.034, 4.006, 16.525], [1.975, 9.238, 22.755], [5.316, 3.074, 19.367], [0.526, 3.902, 18.526], [8.959, 6.783, 15.797], [8.973, 9.238, 22.754], [7.015, 9.082, 19.349], [1.819, 1.445, 20.414], [3.725, 8.912, 24.568], [2.383, 3.181, 19.6], [6.002, 0.132, 15.363], [10.401, 7.648, 20.24], [1.97, 1.265, 22.554], [0.421, 9.214, 19.112], [5.771, 0.228, 18.805], [4.042, 5.588, 18.418], [5.474, 3.986, 22.754], [9.119, 4.766, 19.096], [8.975, 3.99, 22.757], [5.474, 6.255, 20.107], [6.665, 7.789, 15.073], [3.723, 1.219, 24.508], [0.223, 6.471, 24.519], [3.725, 10.35, 23.037], [7.178, 10.479, 20.92], [7.224, 6.47, 24.513], [1.975, 3.989, 22.752], [1.186, 5.796, 18.522], [7.459, 7.478, 20.353], [7.22, 8.924, 17.432], [5.624, 1.412, 20.465], [0.226, 3.66, 24.567], [5.161, 8.094, 19.313], [5.474, 7.765, 24.144], [0.223, 10.352, 23.038], [7.345, 3.788, 19.169], [7.222, 3.66, 24.569], [1.749, 0.294, 18.742], [0.223, 8.913, 24.567], [8.972, 1.266, 22.557], [3.686, 5.654, 20.931], [1.907, 6.492, 20.322], [6.569, 5.558, 18.47], [1.943, 3.375, 17.073], [9.031, 6.209, 20.509], [8.939, 1.21, 20.315], [8.973, 7.766, 24.145], [8.975, 6.517, 22.56], [3.725, 6.469, 24.516], [5.473, 2.514, 24.143], [5.471, 1.265, 22.558], [0.223, 1.219, 24.51], [3.76, 3.53, 18.033], [7.222, 8.911, 24.568], [10.483, 2.417, 19.884], [5.472, 6.513, 22.56], [0.23, 0.078, 20.918], [8.974, 2.514, 24.143], [1.973, 7.767, 24.148], [2.33, 8.319, 19.561], [7.14, 5.09, 20.905], [0.224, 5.104, 23.045], [5.475, 9.236, 22.752], [3.725, 5.103, 23.043], [7.224, 1.218, 24.515], [0.205, 6.466, 16.696], [7.224, 5.102, 23.042], [1.972, 6.517, 22.563], [1.974, 2.514, 24.14], [7.225, 10.352, 23.041], [3.724, 3.66, 24.568], [4.847, 8.77, 14.209], [1.367, 5.943, 15.286], [3.945, 4.958, 13.399], [1.084, 3.765, 14.902], [3.744, 9.733, 18.174], [7.744, 0.442, 16.727], [8.798, 9.426, 15.184], [1.5, 1.89, 13.603], [4.142, 8.373, 16.401], [0.352, 5.231, 20.976], [4.834, 2.131, 15.127], [5.36, 6.257, 16.62], [3.726, 0.562, 20.691], [7.4, 2.499, 20.762], [2.671, 5.86, 12.668], [8.154, 2.079, 18.375], [3.551, 0.27, 14.291], [4.056, 1.569, 17.144], [3.28, 3.748, 14.525], [9.366, 1.539, 14.777], [9.544, 9.953, 12.538], [8.974, 10.113, 18.987], [9.902, 10.404, 14.194]]}, "structure_after_r2SCAN": {"cell_angstrom": [10.5, 10.5, 30.0], "elements": "Si O O O O Si Si O O O Si O Si O O Si Si O Si Si O O O O O O O Si O O Si O O O O O O O Si O Si Si O O Si O Si O O O O Si O O O O Si O O O Si O O Si O O Si O O Si Si Si O O O O Hf O O Hf Hf O O O O O Hf O O O O O Hf O O O Hf O O O O O O Hf O O Hf Hf Hf O O O O O Hf O O Hf Hf Hf O O Hf O O Hf O O O O Hf Hf O O Hf O Hf O Hf Hf O Hf Hf O Th O Al Th Th Th O O O O Th Th O O O O O O O O O O Al", "tags": "11111010010010001101010101001101001111001001101010010010000111100101101111211121121112111212112221221111212212122111111222222121212211222212222211111111111111111111111", "positions_angstrom": [[9.304, 4.452, 11.992], [6.96, 9.53, 12.437], [2.933, 8.62, 10.178], [10.242, 4.243, 16.636], [9.048, 5.788, 11.109], [1.683, 9.349, 6.154], [9.128, 6.87, 9.87], [3.358, 4.165, 8.75], [4.925, 0.256, 5.911], [8.563, 8.21, 10.609], [9.61, 0.079, 6.338], [5.833, 0.377, 8.378], [4.911, 2.553, 11.128], [0.012, 7.313, 9.03], [5.95, 8.423, 5.582], [5.747, 9.278, 8.648], [7.795, 2.374, 10.164], [4.673, 3.69, 12.238], [7.364, 8.308, 6.426], [6.797, 0.601, 12.038], [2.105, 6.207, 7.997], [4.752, 6.046, 14.428], [8.967, 1.576, 6.16], [0.289, 4.908, 12.556], [4.511, 8.769, 7.703], [5.518, 8.645, 10.086], [7.072, 8.589, 8.009], [4.584, 9.181, 6.109], [8.725, 3.86, 13.458], [2.113, 9.918, 12.286], [1.116, 0.447, 8.459], [5.252, 1.077, 11.852], [8.209, 4.13, 6.85], [3.106, 8.949, 5.431], [1.002, 10.009, 14.64], [4.486, 7.784, 12.202], [7.709, 0.856, 10.743], [7.267, 1.659, 13.164], [8.014, 2.541, 7.082], [8.266, 6.064, 8.751], [2.035, 0.276, 13.664], [0.682, 6.831, 7.626], [0.907, 7.991, 6.547], [0.959, 7.636, 11.577], [8.467, 8.79, 12.123], [1.533, 2.036, 8.444], [8.18, 2.487, 14.214], [8.243, 2.182, 8.654], [1.478, 5.301, 10.368], [2.145, 10.183, 7.466], [6.48, 2.259, 6.674], [1.639, 9.104, 10.991], [10.131, 0.107, 7.896], [10.202, 5.732, 6.97], [7.213, 2.615, 15.488], [7.892, 6.78, 6.257], [8.597, 5.654, 7.201], [3.987, 2.076, 7.484], [8.492, 9.428, 6.018], [8.92, 3.236, 10.983], [1.339, 6.029, 11.828], [3.944, 6.317, 9.975], [6.287, 2.976, 10.316], [5.31, 1.259, 7.115], [0.48, 10.253, 5.46], [3.679, 2.131, 10.142], [3.064, 2.584, 8.682], [1.028, 10.212, 9.939], [8.571, 7.593, 13.213], [2.675, 5.5, 9.317], [4.234, 7.784, 10.63], [8.291, 7.797, 14.821], [0.479, 8.197, 17.305], [5.024, 3.891, 16.429], [2.08, 9.0, 22.659], [5.402, 2.895, 19.293], [0.598, 3.714, 18.434], [9.014, 6.689, 15.697], [9.078, 9.0, 22.658], [7.135, 8.862, 19.285], [1.909, 1.251, 20.318], [3.83, 8.674, 24.472], [2.458, 3.0, 19.525], [5.985, 0.02, 15.344], [10.518, 7.432, 20.168], [2.076, 1.028, 22.458], [0.524, 9.005, 19.045], [5.937, 0.066, 18.7], [4.101, 5.443, 18.378], [5.579, 3.749, 22.658], [9.202, 4.572, 18.993], [9.08, 3.752, 22.661], [5.572, 6.069, 20.04], [6.697, 7.675, 14.993], [3.829, 0.981, 24.412], [0.328, 6.233, 24.422], [3.831, 10.113, 22.941], [7.274, 10.268, 20.841], [7.329, 6.232, 24.417], [2.08, 3.752, 22.656], [1.259, 5.606, 18.426], [7.58, 7.253, 20.262], [7.29, 8.694, 17.365], [5.739, 1.225, 20.375], [0.332, 3.422, 24.471], [5.264, 7.927, 19.28], [5.579, 7.528, 24.048], [0.328, 10.115, 22.942], [7.426, 3.605, 19.088], [7.328, 3.422, 24.473], [1.844, 0.1, 18.656], [0.328, 8.676, 24.471], [9.077, 1.028, 22.461], [3.796, 5.426, 20.862], [2.031, 6.278, 20.203], [6.637, 5.367, 18.392], [2.014, 3.204, 16.981], [9.155, 5.995, 20.422], [9.039, 1.008, 20.224], [9.078, 7.528, 24.048], [9.08, 6.28, 22.464], [3.83, 6.232, 24.42], [5.578, 2.277, 24.047], [5.577, 1.027, 22.461], [0.329, 0.982, 24.414], [3.825, 3.378, 17.985], [7.327, 8.673, 24.472], [10.582, 2.2, 19.778], [5.577, 6.275, 22.464], [0.332, -0.125, 20.83], [9.079, 2.277, 24.047], [2.078, 7.529, 24.051], [2.432, 8.116, 19.466], [7.243, 4.874, 20.814], [0.33, 4.867, 22.948], [5.58, 8.999, 22.656], [3.83, 4.866, 22.946], [7.33, 0.981, 24.418], [0.234, 6.315, 16.636], [7.33, 4.864, 22.946], [2.078, 6.28, 22.467], [2.079, 2.277, 24.044], [7.33, 10.115, 22.944], [3.829, 3.423, 24.471], [4.839, 8.64, 14.173], [1.411, 5.84, 15.242], [3.942, 4.911, 13.353], [1.123, 3.65, 14.831], [3.861, 9.589, 18.111], [7.711, 0.275, 16.708], [8.808, 9.351, 15.122], [1.525, 1.787, 13.519], [4.194, 8.195, 16.376], [0.466, 4.997, 20.873], [4.846, 2.027, 15.06], [5.42, 6.125, 16.562], [3.837, 0.373, 20.543], [7.502, 2.298, 20.68], [2.65, 5.81, 12.658], [8.262, 1.893, 18.306], [3.549, 0.169, 14.276], [4.146, 1.433, 17.118], [3.299, 3.656, 14.432], [9.392, 1.495, 14.696], [9.533, 9.936, 12.482], [9.064, 9.904, 18.912], [9.903, 10.354, 14.136]]}, "run_times": ["melt and quench of 2 cells with the learned potential PET-MAD, 64 runs (167 atoms): 3,600 to 5,682 s each on 4 vCPUs (AMD EPYC).", "r²SCAN relaxation, 127 runs (167 atoms): 162 to 1,112 s each on 16 vCPUs (AMD EPYC, Intel Xeon).", "HSE06 single point, 4 runs (167 atoms): 688 to 862 s each on 16 vCPUs (AMD EPYC, Intel Xeon)."]}